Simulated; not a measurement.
{"step": "HCO* → CH* + O*", "covered_by": "O*, 8 in the cell, or 7.9 a nm²", "face": "Rh(111)", "about": "Part of a network of reactions for the thermal atomic layer deposition of Rh on itself. The slab was cut from the crystal at rev-vdW-DF2's lattice (a = 3.811 Å), and is 6.6 Å thick, with its lowest 50% of atoms held. In rev-vdW-DF2's tests of this slab with Cl, CO and an adatom, a finer k-mesh than the energies' moved an energy of adsorption by up to 0.01 eV (0.6%), a wider cell (where the site was the same) by 0.04 eV (2.1%), and more held layers by 0.06 eV (3.0%), where the percentages are of those energies' mean size. The clean slab has no moment in rev-vdW-DF2, but r²SCAN+rVV10 has a magnetic state that is 3 meV an atom lower, which isn't used.", "method": "Plane-wave PAW DFT in our DFT code. rev-vdW-DF2 made the structures and vibrations, from starts that learned potentials proposed, and r²SCAN+rVV10, optB88-vdW and RPBE are single points on those structures. optB88-vdW is close kin to rev-vdW-DF2, so their agreement shows little. RPBE has no dispersion, so it binds large fragments too weakly, to the slab and to each other. A star marks what is adsorbed. Energies are electronic, with no zero-point energy unless they say so. PET-MAD ran with D3 dispersion. The slab is Rh64, with its lowest 32 atoms held, in a cell of 1.01 nm² by 22.5 Å, with a dipole correction. Its k-mesh is 2×2 shifted for structures and 3×3 shifted for energies, which are extrapolated from a Gaussian smearing of 0.2 eV. Each energy had a search for lower electronic states. rev-vdW-DF2's also tested for a magnet, and the other methods have spin only where it found one. In a bond or a structure the slab's atoms are marked (s) and the layer's (l), and z is from the slab's highest atom under the layer alone. Atoms count as bonded within 1.22 times the sum of their covalent radii plus 0.1 Å, and hollows of different stacking aren't told apart. Wavenumbers are with the slab held still, so by the reduced mass the stretch of a bond to one of its atoms is too low, by up to about half where that atom is much the lighter. The layer is held still too, so the stretch of a heavy atom's bond to one of its light atoms can be several times too low. The layer's copies are spectators, and whatever the equation names is added to them. Every structure has that same count, which stay whole on the slab but are arranged anew, and its energy is taken against the layer alone, as its own search arranged it, which needn't be the lowest way. What is added can squeeze the spectators into the rest of a small cell, which can cost more than on a wide face at this coverage. Only a metal atom that is added, bare or in a complex, may bond to spectators, and not if one of its ligands is their like. Any other bond to one counts as another species, and so as another step. Whether such a layer would form, or last at a process's temperature, isn't tested here. Each reactant and product is at its lowest found, in a cell of its own with the whole layer.", "the_layer_alone_in_rev-vdW-DF2": {"copies_by_their_bonds": {"O to 3 Rh": 8}}, "search": "The learned potential PET-MAD began 18 scans and 40 guesses with the bonds half made, tried tops in 112 further arrangements of the spectators, and refined the lowest. DFT tried 3 of its lowest paths, and a lower one may exist. Moves between sites, of the spectators too, are taken to be faster than the step.", "known_errors": ["Against 15 barriers of small molecules on Ru, Rh, Ir and NiAl, derived from measurements (three are those of functionals that match molecular beams, one of them RPBE), the mean absolute error was 0.41 eV (46% of the mean size) in rev-vdW-DF2, 0.50 (55%) in r²SCAN+rVV10, 0.35 (39%) in optB88-vdW and 0.16 (18%) in RPBE. On average rev-vdW-DF2 put the 7 from the gas 0.56 eV (77%) too low, the 5 splittings on the surface 0.29 eV (31%) too low and the 3 recombinations 0.28 eV (22%) too high. In rev-vdW-DF2, 29 differences between them of over 0.2 eV (0.87 on average) were 58% off, and 86% had the right sign. So rev-vdW-DF2 missed our pass mark (0.2 eV and 25%, with differences under 50% off and 85% right in sign). RPBE met it. Trends between faces are barely tested. No measured case had a halogen, a precursor or a large ligand, or was on Mo or a silicide.", "That check is of clean faces. Among spectators only two values were checked, water's binding among O on Ru and CO's barrier to burning among O on Rh (with 0.44 of a layer, against the measured 0.5), and the mean absolute error was 0.18 eV (20% of the mean size) in rev-vdW-DF2, 0.33 (37%) in r²SCAN+rVV10, 0.18 (21%) in optB88-vdW and 0.27 (30%) in RPBE. These are too few for a pass.", "A lower arrangement may exist. A fragment that is no step's reactant has seldom had such a start.", "Of 161 random states and tops on covered faces, a search twice as long from another seed found one lower by over 0.1 eV for 29 (18%), by 1.12 eV at most, and only a higher one for 25. It found one for 1 of the 2 that had none.", "In 14 random cases with no spin in the narrower cells, VASP's r²SCAN+rVV10 gave the saddles' heights over their two ends within 0.008 eV of this program's on average (1.0% of their mean size), and 0.04 eV at worst."], "outcome": "The top is a saddle that was converged on DFT's forces, with a negative curvature along its mode. DFT relaxations from its two sides gave the structures before and after it. Those could stop at 0.05 eV/Å, so either may be a shelf and no true minimum.", "top_above_the_reactants_eV": {"covered": {"rev-vdW-DF2": 1.87, "r²SCAN+rVV10": 1.93, "optB88-vdW": 1.97, "RPBE": 2.05, "range": "0.18 eV, 9% of their mean size (0.10 eV without RPBE)"}, "clean": {"rev-vdW-DF2": 1.28, "r²SCAN+rVV10": 1.32, "optB88-vdW": 1.32, "RPBE": 1.38}}, "top_above_the_products_eV": {"covered": {"rev-vdW-DF2": 1.28, "r²SCAN+rVV10": 1.49, "optB88-vdW": 1.26, "RPBE": 1.22, "range": "0.27 eV, 21% of their mean size (0.23 eV without RPBE)"}, "clean": {"rev-vdW-DF2": 1.68, "r²SCAN+rVV10": 1.84, "optB88-vdW": 1.69, "RPBE": 1.66}}, "reaction_energy_eV": {"covered": {"rev-vdW-DF2": 0.6, "r²SCAN+rVV10": 0.43, "optB88-vdW": 0.71, "RPBE": 0.83, "range": "0.40 eV, 62% of their mean size (0.28 eV without RPBE)", "signs": "agree"}, "clean": {"rev-vdW-DF2": -0.4, "r²SCAN+rVV10": -0.52, "optB88-vdW": -0.36, "RPBE": -0.28}}, "rise_of_the_top_from_the_clean_face_eV": {"rev-vdW-DF2": 1.54, "r²SCAN+rVV10": 1.57, "optB88-vdW": 1.56, "RPBE": 1.6, "range": "0.06 eV, 4% of their mean size (0.03 eV without RPBE)", "signs": "agree"}, "rates": {"about": "By transition-state theory, at kT/h over the highest in free energy of the top and the two sides, with no tunnelling, diffusion or count of equivalent paths. Where two fragments meet, a constant is per site, and is to be multiplied by both coverages. The adsorbate's atoms vibrate harmonically on a rigid slab, with imaginary modes and those under 50 cm⁻¹ raised to that, which understates the entropy of what is loosely bound. They leave out the layer's own vibrations and the entropy of its arrangements.", "°C": [200, 300, 400], "forward": {"rev-vdW-DF2_zero_point_change_to_the_top_eV": -0.05, "rev-vdW-DF2_prefactor_over_the_top_at_300_°C_per_s": "2.4e+12", "log10_rate_constant_per_s": {"rev-vdW-DF2": [-7.0, -3.6, -1.2], "r²SCAN+rVV10": [-7.6, -4.1, -1.6], "optB88-vdW": [-8.0, -4.4, -1.9], "RPBE": [-8.9, -5.2, -2.5], "range": [1.9, 1.6, 1.3], "range_without_RPBE": [1.0, 0.8, 0.7]}}, "backward": {"rev-vdW-DF2_zero_point_change_to_the_top_eV": -0.04, "rev-vdW-DF2_prefactor_over_the_top_at_300_°C_per_s": "1.3e+13", "log10_rate_constant_per_s": {"rev-vdW-DF2": [-0.1, 2.2, 3.9], "r²SCAN+rVV10": [-2.4, 0.3, 2.3], "optB88-vdW": [0.1, 2.4, 4.0], "RPBE": [0.5, 2.8, 4.3], "range": [2.9, 2.5, 2.0], "range_without_RPBE": [2.5, 2.1, 1.7]}}}, "in_rev-vdW-DF2": {"apart": {"HCO*": "C to 1 Rh; O to 1 Rh", "CH*": "C to 3 Rh", "O*": "O to 3 Rh"}, "along_the_path": {"before": {"eV_against_the_top_on_the_structures_mesh": -1.86, "parting_C1–O3_Å": 1.24, "bonded": "C to 1 Rh; O to 1 Rh"}, "top": {"eV_against_the_top_on_the_structures_mesh": 0.0, "parting_C1–O3_Å": 1.92, "bonded": "C to 3 Rh; O to 2 Rh"}, "after": {"eV_against_the_top_on_the_structures_mesh": -0.97, "parting_C1–O3_Å": 2.62, "bonded": "C to 3 Rh; O to 3 Rh"}}, "at_the_top": {"bonds_to_the_slab_Å": {"C1–Rh(s)": [1.91, 2.0, 2.21], "O3–Rh(s)": [1.99, 2.01]}, "own_bonds_Å": {"C1–H2": 1.1}, "bader_charge_e": -0.67, "bader_charges_e": {"C1": -0.17, "H2": 0.15, "O3": -0.66}, "work_function_eV": {"the_layer_alone": 6.42, "with_it": 6.26}, "wavenumbers_cm-1": "485i 216 371 432 508 622 738 878 3050", "to_the_nearest_spectators_Å": ["C1–O(l) 2.92", "O3–O(l) 2.93", "C1–O(l) 3.11"], "structure_Å": "C1 0.00 0.00 1.27; H2 0.00 -0.22 2.34; O3 -0.93 1.67 1.48; Rh(s) 1.26 0.44 -0.10; Rh(s) -0.11 -1.83 0.04; Rh(s) -1.44 0.46 -0.05; Rh(s) -0.07 2.76 0.05; O(l) 1.28 -2.62 1.20; O(l) 1.28 3.58 1.26; O(l) -1.47 -2.74 1.20"}}, "doubts": ["Some of these results are doubtful; see the notes after them."], "notes_on_the_results": {"doubts": ["In rev-vdW-DF2 1 of 3 starts of HCO* on the clean face didn't stay as they were. The lowest of those became CO* + H*, 1.05 eV below the given state, which may be short-lived."]}, "run_times": ["a search for a fragment's layers with the learned potential PET-MAD (84 atoms): 712 s on 16 vCPUs (AMD EPYC).", "anneals by molecular dynamics, and relaxations with a learned potential, and not DFT (72 atoms): 113 s on one shared H100.", "relaxations with a learned potential, and not DFT (72 atoms): 1 s on one shared H100.", "rev-vdW-DF2 relaxation of a slab in our DFT code, 5 runs (72 atoms): 29 to 47 s each on 16 vCPUs (AMD EPYC).", "rev-vdW-DF2 single point on a slab in our DFT code, with a search for lower electronic states, 3 runs (72 to 75 atoms): 22 to 244 s each on 16 vCPUs (AMD EPYC).", "a search for a fragment's poses with the learned potential PET-MAD (67 atoms): 134 s on 16 vCPUs (AMD EPYC).", "a search for a step's saddles with the learned potential PET-MAD, 2 runs (67 to 75 atoms): 258 to 894 s each on 16 vCPUs (AMD EPYC).", "a search for a fragment's poses among spectators with the learned potential PET-MAD (75 atoms): 212 s on 16 vCPUs (Intel Xeon).", "rev-vdW-DF2 search for a saddle and its ends in our DFT code, with the learned potential PET-MAD choosing the steps (75 atoms): 784 s on 16 vCPUs (AMD EPYC).", "r²SCAN+rVV10 single point on a slab in our DFT code, with a search for lower electronic states, 2 runs (72 to 75 atoms): 107 to 142 s each on 16 vCPUs (AMD EPYC).", "optB88-vdW single point on a slab in our DFT code, with a search for lower electronic states, 2 runs (72 to 75 atoms): 33 to 126 s each on 16 vCPUs (AMD EPYC, Intel Xeon).", "RPBE single point on a slab in our DFT code, with a search for lower electronic states, 2 runs (72 to 75 atoms): 30 to 36 s each on 16 vCPUs (AMD EPYC).", "rev-vdW-DF2 force constants of an adsorbate by finite differences in our DFT code (75 atoms): 219 s on 16 vCPUs (Intel Xeon)."]}